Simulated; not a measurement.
{"formula": "BaBeCl4", "space_group": "P2_1/m", "property": "spin–orbit splittings at the band edges", "method": {"name": "r²SCAN with spin–orbit coupling", "program": "dft", "known_error": "In our tests on 11 semiconductors with no atom heavier than tellurium, r²SCAN's split-off energies were typically 5% under the measured ones (in Carrier and Wei, arXiv:cond-mat/0403409), while its gaps are usually too narrow, and its spin splittings have had only one test against measurement (Sakano et al., arXiv:1205.3005)."}, "notes": ["The bands, and so the gap, were made self-consistent with spin–orbit coupling, with no atom moved.", "The crystal has an inversion, which with time reversal keeps every level twofold, so no band's spins are split.", "Coordinates of k are in the reciprocal axes of the conventional cell.", "The remaining notes are on the crystal's structure and ground state.", "The gap of a halide in r²SCAN+rVV10 is typically 25 to 35% too narrow, by our tests."], "values": {"r²SCAN_gap_without_the_coupling_eV": 6.44, "r²SCAN_gap_with_the_coupling_eV": 6.44, "valence_top_at": "zone-boundary point k = (0.5, 0, −0.5)", "conduction_bottom_at": "near k = (0.29, 0.17, −0.08)", "valence_spin_splitting_meV": 0, "valence_spin_splitting_coefficient_α_eV_Å": 0, "conduction_spin_splitting_meV": 0, "conduction_spin_splitting_coefficient_α_eV_Å": 0}, "structure": {"cell": {"a": 5.92, "b": 9.275, "c": 6.078, "beta": 98.77}, "sites": [["Ba", "2e", 0.1189, 0.25, 0.1632], ["Be", "2e", 0.6061, 0.25, 0.6718], ["Cl", "2e", 0.2658, 0.25, 0.6822], ["Cl", "2e", 0.6504, 0.25, 0.3498], ["Cl", "4f", 0.2472, 0.5743, 0.165]], "relaxed_in": "r²SCAN+rVV10", "starting_structure": "a calculated one from the Alexandria database"}, "ground_state": {"method": "r²SCAN+rVV10", "program": "dft", "energy_above_hull_meV_per_atom": 21, "magnetic_order": "none"}, "notes_on_the_results": {"notes": ["Without the coupling, neither edge is a threefold level that lies clear of the other bands, so no split-off energy is given.", "The remaining notes are on the crystal's structure and ground state.", "The crystal lies 21 meV per atom above another structure of this formula, one built by analogy with a form of SrBeF₄, in space group P2_1/c."]}, "run_times": {"this_property": ["r²SCAN single point, 2 runs (12 atoms): 18 s (36 k-points) and 18 s (120 k-points) on 4 vCPUs.", "r²SCAN single point with band energies, 2 runs (12 atoms, 36 k-points): 6 s (bands at 65 k-points) and 7 s (bands at 95 k-points) on 16 vCPUs (AMD EPYC).", "r²SCAN single point with band energies (12 atoms, 36 k-points, bands at 40 k-points): 17 s on 4 vCPUs (Intel Xeon).", "r²SCAN+SOC single point with band energies (12 atoms, 36 k-points, with a search for the band edges over many further k-points): 13 s on 16 vCPUs (AMD EPYC).", "Together these used 10 vCPU-minutes."]}}